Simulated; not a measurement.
{"formula": "Li2MgSnBr6", "space_group": "R3", "property": "relaxed structure and formation energy", "method": {"name": "r²SCAN+rVV10", "program": "dft"}, "notes": ["A learned potential took the relaxation's first steps, and DFT finished it. No distortion of lower symmetry was looked for, except any that an order of spins or orbitals brings, so the crystal may be unstable against one.", "The values with spin–orbit coupling rest on a further run, with no atom moved. All the others leave it out.", "The hull is built from a list of measured and predicted phases of these elements, in the same method. Most of those were relaxed by a learned potential and then loosely by DFT, which in a few left the potential's cell as it was.", "A label such as Li1 counts that element's sites, in the structure's order.", "The formation energy is relative to bcc Li, hcp Mg, grey Sn and solid Br₂.", "Our list of phases has no other structure of this formula, so none was compared.", "The gap of a halide in r²SCAN+rVV10 is typically 25 to 35% too narrow, by our tests."], "structure": {"cell": {"a": 6.903, "c": 19.032}, "sites": [["Li", "3a", 0, 0, 0], ["Li", "3a", 0, 0, 0.493], ["Mg", "3a", 0, 0, 0.6842], ["Sn", "3a", 0, 0, 0.1904], ["Br", "9b", 0.0014, 0.3353, 0.7541], ["Br", "9b", 0.0145, 0.6313, 0.2608]], "relaxed_in": "r²SCAN+rVV10", "before_relaxation": {"source": "a calculated one from the Alexandria database", "space_group": "R3", "cell": {"a": 7.019, "c": 19.318}, "sites": [["Li", "3a", 0, 0, 0], ["Li", "3a", 0, 0, 0.4949], ["Mg", "3a", 0, 0, 0.6861], ["Sn", "3a", 0, 0, 0.191], ["Br", "9b", 0.0052, 0.3361, 0.756], ["Br", "9b", 0.0186, 0.636, 0.2631]]}}, "values": {"formation_energy_eV_per_atom": -1.413, "energy_above_hull_meV_per_atom": 45, "cohesive_energy_eV_per_atom": 3.15, "band_gap_eV": 3.47, "gap_is_direct": false, "least_direct_gap_eV": 3.53, "density_g_per_cm3": 4.04, "volume_Å3_per_atom": 26.18, "magnetic_order": "none", "formation_energy_with_spin_orbit_eV_per_atom": -1.407, "band_gap_with_spin_orbit_eV": 3.39, "least_direct_gap_with_spin_orbit_eV": 3.47, "dimensions_of_bonding": 3, "is_polar": true, "nearest_neighbours_Å": {"Li–Br": 2.64, "Mg–Br": 2.66, "Sn–Br": 2.92}, "neighbours": {"Li1": "6 Br (3 at 2.64 and 3 at 2.83 Å) [LiBr₆ octahedron, angles 84 to 95°]", "Li2": "6 Br (3 at 2.68 and 3 at 2.84 Å) [LiBr₆ octahedron, angles 79 to 96°]", "Mg": "6 Br (3 at 2.66 and 3 at 2.70 Å) [MgBr₆ octahedron, angles 84 to 97°]", "Sn": "6 Br (3 at 2.92 and 3 at 3.01 Å) [SnBr₆ octahedron, angles 82 to 101°]", "Br1": "1 Mg at 2.66 Å, 2 Li at 2.68 and 2.83 Å and 1 Sn at 3.01 Å", "Br2": "2 Li at 2.64 and 2.84 Å, 1 Mg at 2.70 Å and 1 Sn at 2.92 Å"}, "shortest_distances_of_other_pairs_Å": {"Li–Sn": 3.62, "Li–Mg": 3.64}, "lowest_mixture_of_other_formulas": [{"formula": "Li2MgBr4", "space_group": "Cmmm", "share_of_atoms": 0.7, "formation_energy_eV_per_atom": -1.727, "structure_is_from": "the Materials Project"}, {"formula": "SnBr2", "space_group": "Pnma", "share_of_atoms": 0.3, "formation_energy_eV_per_atom": -0.832, "structure_is_from": "the Materials Project"}], "energy_above_that_mixture_meV_per_atom": 45}, "notes_on_the_results": {"notes": ["Through its 6 Br, Li1 shares a face with 1 Sn, edges with 3 Mg, and corners with 6 Li (Li–Br–Li 131 to 142°) and 3 Sn. Through its 6 Br, Li2 shares a face with 1 Mg, edges with 3 Sn, and corners with 6 Li (Li–Br–Li 131 to 142°) and 3 Mg. Through its 6 Br, Mg shares a face with 1 Li, edges with 3 Li, and corners with 3 Li and 6 Sn. Through its 6 Br, Sn shares a face with 1 Li, edges with 3 Li, and corners with 3 Li and 6 Mg.", "No moments survive from a start with parallel spins.", "The band gap is indirect, from a point near k = (0.28, −0.17, 0.61) to the zone-boundary point k = (0, 0, 1.5). The least direct gap lies at the zone-boundary point k = (0, 0, 1.5). Here k is in the reciprocal axes of the conventional cell."], "on_the_method": {"known_error": "On compounds with a large volume per atom in our tests, it missed measured formation enthalpies by 0.06 eV per atom and volumes by 1.7% on average. Its competing phases and elements may have used any of our builds. Put on one zero, their energies agreed within 0.13 meV per atom in nine of ten, but about one magnetic run in fifty ended in another state."}}, "run_times": {"relaxation_and_ground_state": ["The learned potential PET-MAD, first guess at the structure, which DFT may not use (10 atoms): 9 s on 4 vCPUs (AMD EPYC).", "r²SCAN+rVV10 single point, 3 runs (10 atoms): from 8 s (25 k-points) to 43 s (196 k-points) on 4 vCPUs (Intel Xeon), summing to 74 s.", "r²SCAN+rVV10 relaxation (10 atoms, 50 k-points, 6 steps): 9 s on 16 vCPUs (Intel Xeon).", "r²SCAN+rVV10 single point with band energies, 3 runs (10 atoms, 50 k-points): from 10 s (bands at 15 k-points) to 25 s (bands at 41 k-points) on 4 vCPUs (Intel Xeon), summing to 57 s.", "r²SCAN+rVV10+SOC single point with band energies (10 atoms, 25 k-points, bands at 10 k-points): 5 s on 16 vCPUs (AMD EPYC).", "Together these used 13 vCPU-minutes."]}}